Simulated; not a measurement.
{"formula": "V3WTe7Se", "space_group": "R3m", "property": "magnetic ground state among collinear orders", "method": {"name": "r²SCAN+rVV10", "program": "dft", "known_error": "On metals of V to Ni other than oxides and halides in our tests, it told rightly whether a magnet has a net moment or is an antiferromagnet in 82 of 96, made strong magnets' net moments 14% too large on average, and gave moments to 13 of 22 that have no magnetic order. Its competing phases and elements may have used any of our builds. Put on one zero, their energies agreed within 0.13 meV per atom in nine of ten, but about one magnetic run in fifty ended in another state."}, "notes": ["The moments are spins alone, and a site's is that within a sphere whose radius is about 0.4 of its atom's shortest bond.", "A label such as V1 counts that element's sites, in the structure's order.", "The values with spin–orbit coupling rest on a further run, with no atom moved and the spins started along c. All the others leave it out.", "The polarisation is averaged over about 0.1 eV.", "Moments that are too large can reverse the polarisation's sign, as they do in iron.", "In our tests, without rVV10, r²SCAN made most magnetic metals' net moments too large, a few by over half. A weak moment can be several times too large, and even a large one may not be real.", "Without a U, r²SCAN+rVV10 can turn an insulating sulfide or selenide with moments into a metal, as r²SCAN did GaV₄S₈ in our tests, though most such metals had no gap in HSE06 either."], "caution": "Some of these results are doubtful; see the notes after them.", "values": {"magnetic_order": "ferrimagnetic", "kind_of_order_is_decided_in_this_method": false, "net_moment_μB_per_formula_unit": 1.0, "magnetisation_T": 0.039, "site_moments_μB": {"V1": -1.19, "V2": 1.2, "V3": 1.18, "Te3": 0.11, "Te4": 0.11, "Te5": -0.15, "Te6": -0.11, "Te7": -0.12, "Se": -0.1}, "spin_polarisation_at_fermi_level_percent": 66, "with_spin_orbit": {"sizes_of_spin_moments_μB": {"V": 1.2, "Te": {"from": 0.0, "to": 0.15}}, "net_spin_moment_μB_per_formula_unit": 1.02}, "without_it_on_the_same_k_points": {"sizes_of_spin_moments_μB": {"V": 1.19, "Te": {"from": 0.0, "to": 0.15}}, "net_spin_moment_μB_per_formula_unit": 1.0}, "list_of_orders": [{"order": "spins opposed in none of the V2–V3 pairs at 6.71 Å, all of the V1–V2 pairs at 7.34 Å and none of the V1–V3 pairs at 14.26 Å", "energy_meV_per_magnetic_atom": -0.7}, {"order": "the ground state's order (spins opposed in none of the V2–V3 pairs at 6.71 Å, all of the V1–V2 pairs at 7.34 Å and all of the V1–V3 pairs at 14.26 Å)", "energy_meV_per_magnetic_atom": -0.6}, {"order": "parallel spins", "energy_meV_per_magnetic_atom": 0}]}, "structure": {"cell": {"a": 3.565, "c": 82.551}, "sites": [["V", "3a", 0, 0, 0], ["V", "3a", 0, 0, 0.2481], ["V", "3a", 0, 0, 0.5042], ["W", "3a", 0, 0, 0.7525], ["Te", "3a", 0, 0, 0.0642], ["Te", "3a", 0, 0, 0.1075], ["Te", "3a", 0, 0, 0.3122], ["Te", "3a", 0, 0, 0.3545], ["Te", "3a", 0, 0, 0.6032], ["Te", "3a", 0, 0, 0.8164], ["Te", "3a", 0, 0, 0.8586], ["Se", "3a", 0, 0, 0.564]], "relaxed_in": "r²SCAN+rVV10", "starting_structure": "a calculated one, made by putting other elements into a structure from the Materials Project or the Crystallography Open Database and relaxing it with the learned potential PET-OMat"}, "ground_state": {"method": "r²SCAN+rVV10", "program": "dft", "energy_above_hull_meV_per_atom": 125}, "notes_on_the_results": {"notes": ["By their coarse meshes of k-points, the list's energies can be several meV off.", "The magnetic order is undecided, since the lowest states are too close to rank with confidence. One of them has opposed spins and no net moment, and the values are for another. Spins are parallel out to 7.13 Å, and opposed in all of the V1–V2 pairs at 7.33 Å and in none of the V2–V3 pairs at 7.59 Å.", "This is the lowest state found from 18 collinear starts. The list's distances and energies, per V, are from rougher runs with fewer k-points, on the structure relaxed from parallel spins. With the two compared states relaxed and with the full k-points, this state lies 0.5 meV per V below parallel spins. The list leaves out further states, from 0.0 up.", "The V ions lie on a symmetry axis and, by a rough count from the net moment, may have their d level partly filled, and no run started from a Jahn–Teller distortion that alternates from ion to ion. So r²SCAN+rVV10 could have missed a gap that needs such a distortion, or an order of the orbitals or charges.", "The minority spin has a gap of 0.16 eV, with the Fermi level within 0.05 eV of its lower edge."]}}